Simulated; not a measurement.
{"formula": "Ru2PdAl3", "space_group": "P4/mmm", "property": "orbital make-up of the electronic states", "method": {"name": "r²SCAN, with Löwdin's projections of the states", "program": "our DFT code", "known_error": "In our tests on 61 crystals, our DFT code and VASP agreed within 0.05 eV on a centre and 1 point on a share nine times in ten, but another choice of orbitals often changes a share by 10 to 60% of itself, and typically moves a centre by 0.1 eV, or by 0.3 for an early metal's d and 0.7 for a metal's p."}, "notes": ["Our DFT code projects the states on free atoms' orbitals, made orthogonal by Löwdin's method, and our own script averages over energy, so counts and shares are approximate.", "A shell's centre is the mean energy of the middle 80% of its filled states, over all its element's atoms, and its marks are the means around their 10% and 90% points. Its count includes its share of the bonds, so a formally empty shell has one too.", "Energies are from the Fermi level, and states are counted down to −12 eV, or −17 for Al 3p. A shell may have gaps between its marks, so its centre is a mean and needn't be a level. Weight in a distant band can pull a mark far out, and the centre too.", "Densities of states are of both spins, and are converged to about 5%, except beside narrow peaks and in dips. Those at the Fermi level are averaged over about 0.1 eV, so beside a steep edge they take in its tail.", "The rest of the states lies in shells that aren't named, such as most elements' outer s, or in no orbital, as between the atoms. Most metals' empty p shells aren't projected on, so their neighbours' counts and shares take in part of that weight."], "structure": {"cell": {"a": 3.017, "c": 8.922}, "sites": [["Ru", "2g", 0, 0, 0.3323], ["Pd", "1a", 0, 0, 0], ["Al", "1d", 0.5, 0.5, 0.5], ["Al", "2h", 0.5, 0.5, 0.1813]], "relaxed_in": "r²SCAN", "starting_structure": "a calculated one from the Open Quantum Materials Database"}, "values": {"filled_shells": {"Ru 4d": {"electrons_per_atom": 7.7, "centre_eV": -2.16, "lower_mark_eV": -4.9, "upper_mark_eV": -0.5}, "Pd 4d": {"electrons_per_atom": 9.3, "centre_eV": -3.84, "lower_mark_eV": -5.7, "upper_mark_eV": -2.0}, "Al 3p": {"electrons_per_atom": 2.0, "centre_eV": -3.91, "lower_mark_eV": -7.3, "upper_mark_eV": -1.0}}, "states_at_the_fermi_level_per_eV_per_atom": 0.36, "mean_states_per_eV_per_atom_in_ranges_from_the_fermi_level": {"−1.5 to 0 eV": 0.88, "−0.3 to 0 eV": 0.6, "0 to 0.3 eV": 0.26, "0 to 1.5 eV": 0.21}, "shares_at_the_fermi_level_percent": {"Ru 4d": 64, "Al 3p": 19, "Pd 4d": 8, "the rest": 9}, "states_at_the_fermi_level_per_eV_per_atom_of_its_element": {"Ru 4d": 0.69, "Pd 4d": 0.17, "Al 3p": 0.13}}, "ground_state": {"method": "r²SCAN", "program": "our DFT code", "energy_above_hull_meV_per_atom": 37, "magnetic_order": "none"}, "notes_on_the_results": {"notes": ["Within 1.5 eV of the Fermi level the density of states, per eV and atom and averaged over about 0.1 eV, is highest (1.16) at −1.25 eV. Within 1.5 eV of the Fermi level it is lowest (0.16) at +1.00 eV.", "The remaining notes are on the crystal's structure and ground state.", "The crystal lies 37 meV per atom above another structure of this formula, one built by analogy with a form of LiRu₂Al₃, in space group Cmmm."]}, "run_times": {"this_property": ["Our DFT code, r²SCAN single point with density of states (6 atoms, 576 k-points, 3,872-point k-mesh for the density of states): 46 s on 4 vCPUs (AMD EPYC)."]}}